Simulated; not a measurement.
{"formula": "V6Fe7", "space_group": "R-3m", "property": "electric field gradients and quadrupole couplings", "method": {"name": "r²SCAN", "program": "dft", "known_error": "In our tests on 74 crystals, none a known magnet or with a U, 83 quadrupole couplings lay typically 10% from the measured ones, but small ones can be far off, and in four salts with nearly degenerate d orbitals Fe's Mössbauer splittings were mostly 1.6 to 3 times too large."}, "notes": ["The gradients are for atoms at rest. Vzz is the tensor's principal value of largest size. A coupling is the size of eQVzz/h, for the isotope's tabulated quadrupole moment Q (Stone, IAEA, INDC(NDS)-0833, 2021). A site's number counts its element's sites in the structure's order.", "The gradients are those of the magnetic state, whose order, uneven filling of the orbitals or slight distortion can give a site a gradient or an asymmetry that the structure's symmetry forbids. Where it makes a site's atoms differ, the largest is given. An NQR line leaves out the hyperfine field of that order, which would split it.", "The remaining notes are on the crystal's structure and ground state.", "r²SCAN puts the magnetic metals Cr, Fe and Co too low in energy beside many of their compounds, so one that has been made can seem unstable, most of all where that element is among its competing phases.", "r²SCAN can give a metal moments that are too large, or that the real one lacks, and can choose the wrong order.", "r²SCAN's large moments on V made several metals' volumes over 5% too large in our tests."], "caution": "Some of these results are doubtful; see the notes after them.", "values": {"sites": {"V1": {"Vzz_1e21_V_per_m2": -3.55, "asymmetry": 0.0, "Vzz_axis": "along c", "isotope": "51V", "quadrupole_coupling_size_MHz": 4.46, "highest_NQR_line_MHz": 0.956}, "V2": {"Vzz_1e21_V_per_m2": 0.96, "asymmetry": 0.0, "Vzz_axis": "along c (towards a neighbouring V)", "isotope": "51V", "quadrupole_coupling_size_MHz": 1.2, "highest_NQR_line_MHz": 0.258}, "V3": {"Vzz_1e21_V_per_m2": 1.48, "asymmetry": 0.0, "Vzz_axis": "along c (towards a neighbouring V)", "isotope": "51V", "quadrupole_coupling_size_MHz": 1.86, "highest_NQR_line_MHz": 0.398}, "Fe1": {"Vzz_1e21_V_per_m2": -6.03, "asymmetry": 0.0}, "Fe2": {"Vzz_1e21_V_per_m2": -3.79, "asymmetry": 0.12}}}, "structure": {"cell": {"a": 4.694, "c": 25.188}, "sites": [["V", "6c", 0, 0, 0.1675], ["V", "6c", 0, 0, 0.3516], ["V", "6c", 0, 0, 0.4557], ["Fe", "3a", 0, 0, 0], ["Fe", "18h", 0.1661, 0.8339, 0.7439]], "relaxed_in": "r²SCAN", "starting_structure": "a calculated one, made by putting other elements into a structure from the Materials Project or the Crystallography Open Database and relaxing it with the learned potential PET-OMat"}, "ground_state": {"method": "r²SCAN", "program": "dft", "energy_above_hull_meV_per_atom": 126, "magnetic_order": "ferrimagnetic"}, "notes_on_the_results": {"notes": ["By Löwdin's projections, V1's d orbitals hold 3.93 electrons, and dxy + dx²−y² − (dxz + dyz)/2 − dz² is −0.03, with z along the axis of Vzz; V2's d orbitals hold 3.88 electrons, and dxy + dx²−y² − (dxz + dyz)/2 − dz² is +0.05, with z along the axis of Vzz; V3's d orbitals hold 4.03 electrons, and dxy + dx²−y² − (dxz + dyz)/2 − dz² is −0.36, with z along the axis of Vzz. These counts move charge from anions to cations, so they compare only between sites with like neighbours, and to about 0.03 electron. A positive imbalance makes Vzz more positive, but uneven p orbitals, which aren't counted, often outweigh it.", "At Fe1 and Fe2, a coarser mesh of k-points may change the gradient by up to a quarter, or by 0.04 × 10²¹ V/m² where it is small."]}, "run_times": {"this_property": ["r²SCAN single point with electric field gradients, 2 runs (13 atoms, spin-polarised): 38 s (578 k-points) and 59 s (1,323 k-points) on 16 vCPUs (AMD EPYC).", "r²SCAN single point (13 atoms, 578 k-points, spin-polarised): 41 s on 16 vCPUs (AMD EPYC).", "Together these used 37 vCPU-minutes."]}}